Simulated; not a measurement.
{"formula": "Au9Sn", "space_group": "C2/m", "property": "orbital make-up of the electronic states", "method": {"name": "r²SCAN, with Löwdin's projections of the states", "program": "our DFT code", "known_error": "In our tests on 61 crystals, our DFT code and VASP agreed within 0.05 eV on a centre and 1 point on a share nine times in ten, but another choice of orbitals often changes a share by 10 to 60% of itself, and typically moves a centre by 0.1 eV, or by 0.3 for an early metal's d and 0.7 for a metal's p."}, "notes": ["Our DFT code projects the states on free atoms' orbitals, made orthogonal by Löwdin's method, and our own script averages over energy, so counts and shares are approximate.", "A shell's centre is the mean energy of the middle 80% of its filled states, over all its element's atoms, and its marks are the means around their 10% and 90% points. Its count includes its share of the bonds, so a formally empty shell has one too.", "Energies are from the Fermi level, and states are counted down to −12 eV, or −17 for Sn 5s and Sn 5p. A shell may have gaps between its marks, so its centre is a mean and needn't be a level. Weight in a distant band can pull a mark far out, and the centre too.", "Densities of states are of both spins, and are converged to about 5%, except beside narrow peaks and in dips. Those at the Fermi level are averaged over about 0.1 eV, so beside a steep edge they take in its tail.", "These states are calculated without spin–orbit coupling, which would split Au 5d and Sn 5p."], "caution": "Some of these results are doubtful; see the notes after them.", "values": {"filled_shells": {"Au 5d": {"electrons_per_atom": 9.8, "centre_eV": -4.4, "lower_mark_eV": -6.4, "upper_mark_eV": -2.5}, "Sn 5s": {"electrons_per_atom": 1.7, "centre_eV": -7.31, "lower_mark_eV": -10.2, "upper_mark_eV": -1.0}, "Sn 5p": {"electrons_per_atom": 2.8, "centre_eV": -4.4, "lower_mark_eV": -7.5, "upper_mark_eV": -0.6}}, "states_at_the_fermi_level_per_eV_per_atom": 0.29, "mean_states_per_eV_per_atom_in_ranges_from_the_fermi_level": {"−1.5 to 0 eV": 0.32, "−0.3 to 0 eV": 0.29, "0 to 0.3 eV": 0.3, "0 to 1.5 eV": 0.28}, "shares_at_the_fermi_level_percent": {"Au 5d": 27, "Sn 5p": 16, "Sn 5s": 4, "the rest": 53}, "states_at_the_fermi_level_per_eV_per_atom_of_its_element": {"Au 5d": 0.089, "Sn 5s": 0.11, "Sn 5p": 0.46}}, "structure": {"cell": {"a": 9.387, "b": 4.182, "c": 9.223, "beta": 88.4}, "sites": [["Au", "2a", 0, 0, 0], ["Au", "4i", 0.1004, 0, 0.2936], ["Au", "4i", 0.2015, 0, 0.6034], ["Au", "4i", 0.2983, 0, 0.9021], ["Au", "4i", 0.4, 0, 0.1958], ["Sn", "2d", 0, 0.5, 0.5]], "relaxed_in": "r²SCAN", "starting_structure": "a calculated one, made by putting other elements into a structure from the Materials Project or the Crystallography Open Database and relaxing it with the learned potential PET-OMat"}, "ground_state": {"method": "r²SCAN", "program": "our DFT code", "energy_above_hull_meV_per_atom": 32, "magnetic_order": "none"}, "notes_on_the_results": {"notes": ["Within 1.5 eV of the Fermi level the density of states, per eV and atom and averaged over about 0.1 eV, is highest (0.34) at −0.55 eV. Within 1.5 eV of the Fermi level it is lowest (0.24) at +0.65 eV.", "The rest of the states lies in shells that aren't named, such as most elements' outer s, or in no orbital, as between the atoms. At the Fermi level it is so large that the named shells are a poor description. Most metals' empty p shells aren't projected on, so their neighbours' counts and shares take in part of that weight."]}, "run_times": {"this_property": ["Our DFT code, r²SCAN single point with density of states (10 atoms, 324 k-points, 2,023-point k-mesh for the density of states): 44 s on 16 vCPUs (AMD EPYC)."]}}